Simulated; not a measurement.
{"formula": "Ag2GaBSe4", "space_group": "I-4", "property": "point defect", "of": {"defect": "Ag on Ga's site"}, "method": {"name": "r²SCAN supercell at one k-point, searched from several starting structures in PBEsol, corrected for its size, and set against HSE06's band edges", "program": "VASP 6.6.1, with our DFT code for the band edges and the permittivity, and pydefect 0.10.1 for the correction", "known_error": "This sort of defect wasn't checked systematically, but donors' levels deeper than 0.1 eV were 0.4 eV from measured ones on average, and anion vacancies' 0.6 eV; formation energies were 0.5 eV off for Schottky and Frenkel pairs, nearly all in halides, and a like calculation of neutral oxygen vacancies was 0.8 eV off."}, "notes": ["Charges from +2 to −4 were calculated, in a supercell of 48 atoms whose images lie 10.6 Å apart. There, at one mean-value k-point, away from Γ, VASP relaxed 26 defect structures with PBEsol, and then, with r²SCAN, the best at each charge that the defect held. A relaxation stops, often at its first step in the second functional, once it is predicted to gain under 4 meV more in the first or 8 meV in the second, and that gain is counted. One that runs out of steps may have up to 50 meV left. The size correction (after Kumagai and Oba) uses a static permittivity of 10.1 to 11.0 by axis.", "Each charge's spin was chosen at a k-point that splits degenerate levels, and in PBEsol unless another came close there, so a higher one may be the true one. Only the nearest neighbours are listed, so longer bonds may be left out.", "The remaining notes are on the crystal's structure and ground state.", "r²SCAN puts Cu's and Ag's filled d levels too high, so such a compound's gap is typically 0.6 to 1.1 eV too narrow, and can close."], "caution": "Some of these results are doubtful; see the notes after them.", "structure": {"cell": {"a": 5.883, "c": 10.154}, "sites": [["Ag", "2a", 0, 0, 0], ["Ag", "2c", 0, 0.5, 0.25], ["Ga", "2b", 0, 0, 0.5], ["B", "2d", 0, 0.5, 0.75], ["Se", "8g", 0.1935, 0.2786, 0.6366]], "relaxed_in": "r²SCAN", "starting_structure": "a calculated one from the Alexandria database"}, "values": {"stable_charges": null, "transition_levels": null, "formation_energy_with_fermi_level_at_valence_band_top_eV": null, "formation_energy_with_fermi_level_in_mid_gap_eV": null}, "ground_state": {"method": "r²SCAN", "program": "our DFT code", "energy_above_hull_meV_per_atom": 29, "magnetic_order": "none"}, "notes_on_the_results": {"notes": ["The band edges are HSE06's, by our DFT code, 1.9 eV apart. Aligned by the mean electrostatic potential, HSE06's valence-band top lies 0.39 eV below r²SCAN's, and its conduction-band bottom 0.23 eV above r²SCAN's, whose gap is 1.31 eV with the supercell's settings. Unless it is said below, a deep level stays put while those edges move, so its depth changes by that edge's shift.", "The defect's levels aren't settled, since at a charge of −4 the whole cell rearranged. Started from the same rearrangement, the perfect supercell gains nothing that matters in PBEsol, so the rearrangement is the defect's own, and reaches too far for this cell.", "The study goes on without counting those runs of the defect, so none of the numbers below is settled. That leaves no calculated state at a charge of −4, though one there may be stable. It may lie far lower, so any formation energy below may be far too high, and any charge beyond those that were calculated is a guess. As the Fermi level rises through the gap, the defect's charge goes from 0 to −1, then −2. (0/−1) lies 0.36 eV above the valence-band top and 1.57 eV below the conduction-band bottom. (−1/−2) lies 0.74 eV above the valence-band top and 1.20 eV below the conduction-band bottom. At a charge of 0 and −1 the hole has a wide orbital made of the band's own states, so that hole's energy is counted from the valence-band top, and moves with it from r²SCAN to HSE06. But one of the defect's orbitals is on the border between those that move with their band edge and those that don't, which leaves its donor level, its acceptor level, its deepest level and its level (−1/−2) unsettled.", "At a charge of −2, it has 4 Se at 2.56 to 2.70 Å, where Ga had 4 Se at 2.43 Å, and lies 0.3 Å off the site. At a charge of −1, with one unpaired electron and 59% of the atoms' spin on two Ag and six Se, it has 4 Se at 2.55 to 2.63 Å, where Ga had 4 Se at 2.43 Å. At a charge of 0, it has 4 Se at 2.55 to 2.64 Å, where Ga had 4 Se at 2.43 Å.", "Formation energy, not settled: 0.63 eV with the Fermi level in mid-gap (1.46 eV at the valence-band top and −1.31 eV at the conduction-band bottom), under the conditions of growth that favour the defect most, with chemical potentials, counted from the elements at 0 K, of −0.16 eV for Ag and −1.79 eV for Ga, in equilibrium with solid BSe from our own calculations, solid BSe₂ from the Materials Project, solid Ag₉GaSe₆ from the Materials Project and solid AgGaSe₂ from the Materials Project. Where the energy is below zero, the defect would form until it had moved the Fermi level. These energies put the crystal 29 meV per atom above its competing phases of other formulas, which is within the functional's error, so it is taken as level with them, which narrows the chemical potentials' range or fixes them.", "At a charge of −1 the defect can capture an electron from the conduction-band bottom, which frees 1.20 eV. Its luminescence isn't settled, since its level (−1/−2) turns on whether one of its orbitals moves with a band edge, which is in doubt, so these numbers are only for information. The atoms then move, by 5.7 amu^½ Å in mass-weighted distance, and give 0.16 eV to phonons, so the emission peaks at 1.04 eV. Of that relaxation, 0.07 eV is the correction for the cell's size, mostly for the ions' polarisation beyond it. The motion and its forces are only those within the cell. By the forces that set off that motion, the phonons' mean energy is 33 meV, and so the Huang–Rhys factor is 4.8. That makes the band 0.17 eV wide at half its height in the cold, and 0.23 eV at 300 K. The two states' parabolas cross 1.7 eV up, which is the classical barrier to capture without light. Any error in HSE06's gap passes into these energies.", "At a charge of −4 at least one starting structure didn't settle, or rearranged the whole cell, and is left out. Where Ag has a partly filled d or f shell, its levels are less sure, since r²SCAN misplaces such a shell. The spin isn't settled, since with two unpaired electrons the charge of 0 lies only about 0.07 eV higher than with none.", "These further numbers aren't settled. A state at a charge of −4 isn't counted, since the whole cell rearranged. If it is counted, then by r²SCAN's own states, at +2, +1, 0, −1, −2 and −4, the uncounted state at a charge of −4 misses being stable by 0.78 eV. At a charge of −1 the search for a trapped hole found one that is bound by 0.75 eV, but only 19% of it lies on its leading atom. The distortion that traps the hole costs 0.36 eV, so that its light would peak at 0.82 eV."]}, "run_times": {"this_property": ["Our DFT code, r²SCAN single point (8 atoms, 4×4×4 k-mesh): 5 s on 4 vCPUs (AMD EPYC 9R45).", "Our DFT code, HSE06 single point with band energies (8 atoms, 5×5×5 k-mesh, bands at 1 k-point): 82 s on 16 vCPUs (AMD EPYC).", "Our DFT code, r²SCAN single point with band energies (8 atoms, 5×5×5 k-mesh, bands at 4 k-points): 12 s on 4 vCPUs (AMD EPYC).", "Our DFT code, r²SCAN DFPT Γ-point phonons, permittivity and Born charges with their ground state (8 atoms, 128 k-points, 432-point k-mesh for the density and further k-points of its own for the field's response): 77 s on 16 vCPUs (AMD EPYC).", "pydefect, finite-size charge corrections, 34 runs: 2 to 3 s each on 4 vCPUs (AMD EPYC), summing to 92 s.", "Its runs, timed or not, include those on the perfect crystal, and any on an element, but not those behind its hull of competing phases."]}}